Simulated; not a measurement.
{"formula": "Y5BiSe5", "space_group": "C2/m", "property": "relaxed structure and formation energy", "method": {"name": "r²SCAN+rVV10", "program": "dft"}, "notes": ["A learned potential took the relaxation's first steps, and DFT finished it. No distortion of lower symmetry was looked for, except any that an order of spins or orbitals brings, so the crystal may be unstable against one.", "The values with spin–orbit coupling rest on a further run, with no atom moved. All the others leave it out.", "The hull is built from a list of measured and predicted phases of these elements, in the same method. Most of those were relaxed by a learned potential and then loosely by DFT, which in a few left the potential's cell as it was.", "In our tests the cohesive energies of 22 transition metals missed by 0.4 eV per atom on average, and a compound carries its elements' errors in proportion.", "Without spin–orbit coupling, which lowers free atoms of Tl, Pb, Bi and Po, the cohesive energy is too high.", "The states at the Fermi level are averaged over about 0.1 eV.", "A label such as Y1 counts that element's sites, in the structure's order.", "The formation energy is relative to hcp Y (ferromagnetic in r²SCAN+rVV10, unlike the real metal; the moments lower that metal by about 40 meV per Y atom), rhombohedral Bi and trigonal Se.", "Our list of phases has no other structure of this formula, so none was compared."], "values": {"formation_energy_eV_per_atom": -1.93, "energy_above_hull_meV_per_atom": 53, "cohesive_energy_eV_per_atom": 5.36, "band_gap_eV": 0.0, "states_at_fermi_level_per_eV_per_atom": 0.31, "unenhanced_sommerfeld_coefficient_mJ_per_K2_per_mol_of_atoms": 0.73, "density_g_per_cm3": 5.84, "volume_Å3_per_atom": 27.09, "magnetic_order": "none", "formation_energy_with_spin_orbit_eV_per_atom": -1.926, "band_gap_with_spin_orbit_eV": 0.0, "states_at_fermi_level_with_spin_orbit_per_eV_per_atom": 0.31, "dimensions_of_bonding": 3, "is_polar": false, "nearest_neighbours_Å": {"Y–Se": 2.84, "Y–Bi": 2.93}, "neighbours": {"Y1": "4 Se (2 at 2.91 and 2 at 2.93 Å) and 2 Bi at 2.93 Å", "Y2 and Y3": "5 Se at 2.84 to 2.95 Å and 1 Bi at 3.00 to 3.02 Å", "Bi": "6 Y (2 at 2.93, 2 at 3.00 and 2 at 3.02 Å) [octahedron]", "Se1": "4 Y (2 at 2.84 and 2 at 2.86 Å)", "Se2": "5 Y at 2.84 to 2.93 Å", "Se3": "5 Y (4 at 2.93 and 1 at 2.95 Å)"}, "shortest_distances_of_other_pairs_Å": {"Y–Y": 3.91}, "lowest_mixture_of_other_formulas": [{"formula": "Y5Se6", "space_group": "C2/m", "share_of_atoms": 0.5, "formation_energy_eV_per_atom": -2.163, "structure_is_from": "Alexandria"}, {"formula": "Y3Se4", "space_group": "C2/m", "share_of_atoms": 0.318, "formation_energy_eV_per_atom": -2.182, "structure_is_by_analogy": true}, {"formula": "YBi", "space_group": "Fm-3m", "share_of_atoms": 0.182, "formation_energy_eV_per_atom": -1.141, "structure_is_from": "the Materials Project"}], "energy_above_that_mixture_meV_per_atom": 53}, "structure": {"cell": {"a": 12.967, "b": 5.857, "c": 8.262, "beta": 108.21}, "sites": [["Y", "2a", 0, 0, 0], ["Y", "4i", 0.3302, 0, 0.6531], ["Y", "4i", 0.3326, 0, 0.181], ["Bi", "2b", 0, 0.5, 0], ["Se", "2d", 0, 0.5, 0.5], ["Se", "4i", 0.1627, 0, 0.3352], ["Se", "4i", 0.1711, 0, 0.8384]], "relaxed_in": "r²SCAN+rVV10", "before_relaxation": {"source": "a calculated one from the Alexandria database", "space_group": "C2/m", "cell": {"a": 13.047, "b": 5.91, "c": 8.319, "beta": 108.27}, "sites": [["Y", "2a", 0, 0, 0], ["Y", "4i", 0.3297, 0, 0.6525], ["Y", "4i", 0.332, 0, 0.1807], ["Bi", "2b", 0, 0.5, 0], ["Se", "2d", 0, 0.5, 0.5], ["Se", "4i", 0.1623, 0, 0.3342], ["Se", "4i", 0.1711, 0, 0.8386]]}}, "notes_on_the_results": {"notes": ["Through its 4 Se, Y1 shares edges with 2 Y, and corners with 12 Y (Y–Se–Y 91 to 177°). Through its 5 Se, Y2 shares edges with 5 Y, and corners with 9 Y (Y–Se–Y 92 to 180°). Through its 5 Se, Y3 shares edges with 6 Y, and corners with 7 Y (Y–Se–Y 91 to 180°). That count leaves out Bi.", "No lower state came from starting with parallel spins."], "on_the_method": {"known_error": "On compounds with a large volume per atom in our tests, it missed measured formation enthalpies by 0.06 eV per atom and volumes by 1.7% on average. Its competing phases and elements may have used any of our builds. Put on one zero, their energies agreed within 0.13 meV per atom in nine of ten, but about one magnetic run in fifty ended in another state."}}, "run_times": {"relaxation_and_ground_state": ["The learned potential PET-MAD, first guess at the structure, which DFT may not use (11 atoms): 11 s on 4 vCPUs (AMD EPYC).", "r²SCAN+rVV10 single point (11 atoms, 36 k-points, spin-polarised): 20 s on 4 vCPUs (AMD EPYC).", "r²SCAN+rVV10 single point, 4 runs (11 atoms): from 7 s (120 k-points, light settings) to 13 s (288 k-points) on 16 vCPUs, summing to 39 s.", "r²SCAN+rVV10 relaxation (11 atoms, 162 k-points, 4 steps): 19 s on 16 vCPUs (AMD EPYC).", "r²SCAN+rVV10 single point with band energies (11 atoms, 180 k-points, bands at 252 k-points): 20 s on 16 vCPUs (AMD EPYC).", "r²SCAN+rVV10 single point with density of states (11 atoms, 75 k-points, 600-point k-mesh for the density of states): 11 s on 16 vCPUs (AMD EPYC).", "r²SCAN+rVV10+SOC single point with density of states (11 atoms, 75 k-points, 600-point k-mesh for the density of states): 46 s on 16 vCPUs (AMD EPYC).", "Together these used 38 vCPU-minutes."]}}